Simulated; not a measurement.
{"formula": "Ba2SrRuO6", "space_group": "I4/m", "property": "surface energy and work function", "of": {"face": "(1 0 1)", "termination": "half a plane of Sr, with O at 1.14 Å beneath it as cut"}, "method": {"name": "r²SCAN on a slab", "program": "dft", "known_error": "In our r²SCAN tests on four faces of Fe and Ni, work functions were 0.25 to 1.0 eV too low, and Fe's mean surface energy matched measurement; other magnets' are untested."}, "notes": ["The slab was started in the crystal's magnetic order, and no other was tried at the face.", "The surface stress is rough: in our test on one face of a metal, it went from 0.8 to 1.9 N/m with the mesh and the thickness.", "The moments are sizes, for each element's outermost atoms, however deep those lie. Each is within a sphere whose radius is about 0.4 of its atom's shortest bond, so a change in that bond at the face changes the value by that alone.", "The cut leaves half of one plane on each side, and a face that ends in a whole plane can have very different values.", "The cut breaks 19.0 Ba–O (2.77 to 3.34 Å) and 9.5 Sr–O (2.40 Å) bonds per nm², for the two new faces together.", "The slab is bare and stoichiometric. A learned potential (PET-OMat) chose its cut and starting positions, from which r²SCAN relaxed it. A reconstruction may have been missed, and no other thickness was tried.", "The remaining notes are on the crystal's structure and ground state.", "Without a U, r²SCAN can turn an insulating oxide or halide with moments into a metal.", "r²SCAN can give a metal moments that are too large, or that the real one lacks, and can choose the wrong order."], "caution": "The crystal's structure or ground state is in some doubt; see the notes after the results.", "values": {"surface_energy_J_per_m2": 0.96, "work_function_eV": 2.39, "tensile_surface_stress_averaged_over_directions_N_per_m": 1.2, "outer_atoms_move_out_from_slab_middle_A": {"Sr": -0.07}, "moment_within_spheres_of_topmost_atoms_μB": {"Ru": 1.0}, "their_moment_within_spheres_in_the_crystal_μB": {"Ru": 1.07}}, "structure": {"cell": {"a": 5.974, "c": 8.695}, "sites": [["Ba", "4d", 0, 0.5, 0.25], ["Sr", "2a", 0, 0, 0], ["Ru", "2b", 0, 0, 0.5], ["O", "4e", 0, 0, 0.276], ["O", "8h", 0.2307, 0.3293, 0]], "relaxed_in": "r²SCAN", "starting_structure": "a guess, made by putting other elements into another crystal's structure, and relaxing or resizing it with learned potentials", "slab": {"atoms": 60, "thickness_A": 14.8, "surface_cell": {"a": 6.06, "b": 10.4, "gamma": 91.0}}}, "ground_state": {"method": "r²SCAN", "program": "dft", "energy_above_hull_meV_per_atom": 2, "magnetic_order": "ferromagnetic", "kind_of_order_is_decided_in_this_method": false}, "notes_on_the_results": {"notes": ["Another cut of this face gives 1.0 J/m², as the mean of its two sides.", "Another cut of this face gives 0.94 J/m², as the mean of its two sides.", "The remaining notes are on the crystal's structure and ground state.", "The magnetic order is undecided, since the lowest states are too close to rank with confidence.", "The Ru ions lie on a symmetry axis and, by a rough count from the net moment, may have their d level partly filled. Uniform strains that split it led to no clearly lower state, but no run started from a Jahn–Teller distortion that alternates from ion to ion. So r²SCAN could have missed a gap that needs such a distortion, or an order of the orbitals or charges.", "The ground state leaves out spin–orbit coupling, which is strong on Ru, and can change or remove the moments, and with them the order and any gap."]}, "run_times": {"this_property": ["The learned potential PET-OMat, first guess at the structure, which DFT may not use (10 atoms): 10 s on 4 vCPUs (AMD EPYC).", "The learned potential PET-OMat, screening and relaxations of candidate slabs, 3 runs (at most 96 atoms): from 72 s (1 face) to 6.1 min (12 faces) on 16 vCPUs (AMD EPYC), summing to 9.2 min.", "r²SCAN relaxation in a fixed cell, 5 runs (spin-polarised, cell with vacuum): from 59 s (30 atoms, 49 k-points, 5 steps) to 6.7 min (60 atoms, 28 k-points, 7 steps) on 16 vCPUs, summing to 15 min.", "r²SCAN single point, 10 runs (spin-polarised): from 56 s (10 atoms, 1,500 k-points) to 6.3 min (60 atoms, 60 k-points, cell with vacuum) on 16 vCPUs (AMD EPYC), summing to 24 min.", "Together these used 13 vCPU-hours.", "These runs were for 5 cuts of its faces together."]}}